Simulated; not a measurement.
{"formula": "Zr2Rh", "space_group": "Pnma", "property": "Bader charges", "method": {"name": "r²SCAN, with Bader's analysis of the density", "program": "our DFT code", "known_error": "In our tests on over 100 crystals, our DFT code's and VASP's mean charges of an element differed by 0.01 e in the median, and by about 0.3 e at most, in perchlorates, where our DFT code's match a calculation with all the electrons."}, "notes": ["A Bader charge is not an oxidation state: in a salt it's usually smaller, and in an alloy it also counts how the atoms share the space.", "Our own script averages the atoms' charges, and gives any maximum of the density on a bond between two like atoms of a non-metal or metalloid to those atoms.", "Electrons between the atoms, as in an electride, count as an atom's unless the density has a maximum there."], "values": {"mean_charges_e": {"Zr": 1.29, "Rh": -2.58}, "mean_basin_volumes_Å3": {"Zr": 16.2, "Rh": 28.4}}, "structure": {"cell": {"a": 6.538, "b": 4.568, "c": 8.145}, "sites": [["Zr", "4c", 0.0087, 0.25, 0.1752], ["Zr", "4c", 0.1524, 0.25, 0.588], ["Rh", "4c", 0.2461, 0.25, 0.9162]], "relaxed_in": "r²SCAN", "starting_structure": "a calculated one from the Alexandria database"}, "ground_state": {"method": "r²SCAN", "program": "our DFT code", "energy_above_hull_meV_per_atom": 0, "magnetic_order": "none"}, "run_times": {"this_property": ["Our DFT code, r²SCAN single point with Bader charges (12 atoms, 360 k-points): 54 s on 4 vCPUs (Intel Xeon)."]}}